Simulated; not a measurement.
{"formula": "MgZn3S4", "space_group": "I-42m", "property": "point defect", "of": {"defect": "interstitial S"}, "method": {"name": "r²SCAN supercell at one k-point, searched from several starting structures in PBEsol, corrected for its size, and set against HSE06's band edges", "program": "VASP 6.6.1, with our DFT code for the band edges and the permittivity, and pydefect 0.10.1 for the correction"}, "notes": ["Charges from +2 to −2 were calculated, in a supercell of 48 atoms whose images lie 10.2 Å apart. There, at one mean-value k-point, away from Γ, VASP relaxed 16 defect structures with PBEsol, and then, with r²SCAN, the best at each charge that the defect held. A relaxation stops, often at its first step in the second functional, once it is predicted to gain under 4 meV more in the first or 8 meV in the second, and that gain is counted. One that runs out of steps may have up to 50 meV left. The size correction (after Kumagai and Oba) uses a static permittivity of 7.9 to 8.0 by axis.", "The remaining notes are on the crystal's structure and ground state.", "The gap in r²SCAN is typically 20 to 30% too narrow, by our tests."], "caution": "Some of these results are doubtful; see the notes after them.", "structure": {"cell": {"a": 5.459, "c": 10.907}, "sites": [["Mg", "2a", 0, 0, 0], ["Zn", "2b", 0, 0, 0.5], ["Zn", "4d", 0, 0.5, 0.25], ["S", "8i", 0.2423, 0.2423, 0.3718]], "relaxed_in": "r²SCAN", "starting_structure": "a calculated one from the Alexandria database"}, "values": {"host_band_gap_eV": 3.62, "stable_charges": [2, 1, 0, -2], "transition_levels": [{"charges": "+2/+1", "above_valence_band_eV": 0.27, "below_conduction_band_eV": 3.35}, {"charges": "+1/0", "above_valence_band_eV": 0.55, "below_conduction_band_eV": 3.07}, {"charges": "0/-2", "above_valence_band_eV": 3.36, "below_conduction_band_eV": 0.25}], "formation_energy_with_fermi_level_at_valence_band_top_eV": {"+2": 1.06, "+1": 1.33, "0": 1.88, "-2": 8.6}, "formation_energy_with_fermi_level_in_mid_gap_eV": 1.88, "growth_for_these_energies": {"favours_the_defect": "most", "chemical_potentials_from_elements_at_0_K_eV": {"S": 0.0}, "in_equilibrium_with": ["the phases into which the crystal would decompose, in its place", "elemental S"]}, "opposite_growth": {"chemical_potentials_from_elements_at_0_K_eV": {"S": -1.96}, "in_equilibrium_with": ["the phases into which the crystal would decompose, in its place", "elemental Zn", "solid ZnS from the Materials Project"], "adds_to_formation_energy_eV": 1.96}, "unpaired_electrons": {"+2": 0, "+1": 1, "0": 0, "-2": 0}, "capture_of_a_carrier": {"charge_before": 1, "captures": "electron", "zero_phonon_line_eV": 3.07, "relaxation_energy_eV": 0.44, "mean_phonon_energy_meV": 38, "huang_rhys_factor": 11.5, "classical_barrier_to_nonradiative_capture_eV": 3.97, "emission_peak_if_radiative_eV": 2.63, "emission_width_at_300_K_eV": 0.38}}, "ground_state": {"method": "r²SCAN", "program": "our DFT code", "energy_above_hull_meV_per_atom": 17, "magnetic_order": "none"}, "notes_on_the_results": {"notes": ["Aligned by the mean electrostatic potential, HSE06's valence-band top lies 0.46 eV below r²SCAN's, and its conduction-band bottom 0.16 eV above r²SCAN's, whose gap is 3.00 eV with the supercell's settings. Unless it is said below, a deep level stays put while those edges move, so its depth changes by that edge's shift.", "The level (0/−2) takes more than one electron at once (negative U), and there the charge −1 lies 0.23 eV higher with its hole self-trapped (and its self-interaction taken out).", "At a charge of −2, it has 2 Mg at 2.47 Å, 4 Zn at 2.46 to 2.60 Å and 4 S at 2.86 to 2.90 Å. At a charge of 0, it has 1 S at 2.09 Å, 1 Zn at 2.23 Å and 1 Mg at 2.51 Å, and one S atom has moved 0.9 Å away from it. At a charge of +1, with one unpaired electron and 70% of the atoms' spin on two S, it has 1 S at 2.01 Å and 1 Zn at 2.29 Å, and one S atom has moved 0.8 Å away from it. At a charge of +2, it has 2 S at 2.10 Å and 1 Zn at 2.34 Å, and one Zn atom has moved 1.3 Å away from it.", "These energies put the crystal 17 meV per atom above its competing phases of other formulas, which is within the functional's error, so it is taken as level with them, which narrows the chemical potentials' range or fixes them.", "At a charge of +1 the defect can capture an electron from the conduction-band bottom, which frees 3.07 eV. The atoms then move, by 2.2 amu^½ Å in mass-weighted distance, and give 0.44 eV to phonons, so the emission peaks at 2.63 eV. Of that relaxation, 0.15 eV is the correction for the cell's size, mostly for the ions' polarisation beyond it. The motion and its forces are only those within the cell. By the forces that set off that motion, the phonons' mean energy is 38 meV, and so the Huang–Rhys factor is 12. That makes the band 0.30 eV wide at half its height in the cold, and 0.38 eV at 300 K. The two states' parabolas cross 4.0 eV up, which is the classical barrier to capture without light. Any error in HSE06's gap passes into these energies. Stiff modes rule the phonons' mean energy, so the Huang–Rhys factor is a lower bound. In our tests in GaN, this method's emission peaks were 0.15 to 0.9 eV too low.", "That near the valence-band top, and at so high a charge, (+2/+1) may not lie in the gap at all, given the error of the correction for the cell's size. That near the conduction-band bottom, and at so high a charge, (0/−2) may not lie in the gap at all, given the error of the correction for the cell's size.", "With the Fermi level at the valence-band top, the formation energy is 5.47 eV at a charge of −1. By these runs that charge is never stable.", "The level (+2/+1) lies inside r²SCAN's own valence band, and would leave the gap if it moved with that edge to HSE06's. Each charge's spin was chosen at a k-point that splits degenerate levels, and in PBEsol unless another came close there, so a higher one may be the true one. Only its likeliest places were calculated, so a lower one may have been missed. Only the nearest neighbours are listed, so longer bonds may be left out. HSE06 often makes so wide a gap too narrow, by a few tenths of an eV or, in the widest, by over 2 eV, so levels may lie further from one edge or both than is given, and one just inside the true gap may be missed. The edges' error also passes into the formation energies of charged states, and of those with a shallow or localised carrier."], "on_the_method": {"known_error": "This sort of defect wasn't checked systematically, but donors' levels deeper than 0.1 eV were 0.4 eV from measured ones on average, and anion vacancies' 0.6 eV; formation energies were 0.5 eV off for Schottky and Frenkel pairs, nearly all in halides, and a like calculation of neutral oxygen vacancies was 0.8 eV off."}}, "run_times": {"this_property": ["Our DFT code, r²SCAN single point (8 atoms, 75 k-points): 7 s on 4 vCPUs (AMD EPYC).", "Our DFT code, HSE06 single point (8 atoms, 75 k-points): 20 s on 16 vCPUs (AMD EPYC).", "Our DFT code, r²SCAN single point with band energies (8 atoms, 147 k-points, bands at 4 k-points): 10 s on 4 vCPUs (AMD EPYC).", "Our DFT code, r²SCAN DFPT Γ-point phonons, permittivity and Born charges with their ground state (8 atoms, 5×5×5 k-mesh, further k-points of its own for the field's response): 21 s on 16 vCPUs (AMD EPYC).", "pydefect, finite-size charge corrections, 23 runs: 2 to 5 s each on 4 vCPUs, summing to 61 s.", "Its runs, timed or not, include those on the perfect crystal, and any on an element, but not those behind its hull of competing phases."]}}